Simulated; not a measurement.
{"formula": "TlIrTeO6", "space_group": "Imma", "property": "refractive index and optical absorption", "method": {"name": "r²SCAN by independent particles, moved to HSE06's gap, without excitons, local fields, phonons or spin–orbit coupling", "program": "The DFT code (and the DFT code for the ground state's spin–orbit coupling)", "known_error": "We have no test on magnets, and in our tests on 54 other crystals with direct gaps over 1.2 eV, it missed the refractive index measured below the gap by 3% on average."}, "notes": ["Spin–orbit coupling, which is left out, may change the gap and this spectrum.", "The onsets share the error of HSE06's gap. In our one test on a magnet of a 4d or 5d metal HSE06's gap was about 2 eV wider than the measured one, and in 44 magnetic insulators of 3d metals it missed by 0.7 eV on average.", "Coordinates of k are in the reciprocal axes of the conventional cell.", "The remaining notes are on the crystal's structure and ground state.", "The magnetic orders were compared without spin–orbit coupling, which is strong on Ir, and can change which is lowest.", "r²SCAN can choose the wrong magnetic order, or give one to a crystal that really has none."], "caution": "Some of these results are doubtful; see the notes after them.", "structure": {"cell": {"a": 7.044, "b": 7.229, "c": 10.071}, "sites": [["Tl", "4e", 0, 0.25, 0.6204], ["Ir", "4c", 0.25, 0.25, 0.25], ["Te", "4a", 0, 0, 0], ["O", "4e", 0, 0.25, 0.3203], ["O", "4e", 0, 0.25, 0.9299], ["O", "16j", 0.2002, 0.0469, 0.1251]], "relaxed_in": "r²SCAN", "starting_structure": "a calculated one from the Alexandria database"}, "values": {"refractive_index_at_long_wavelengths": 2.78, "electronic_permittivity": 7.91, "refractive_index_at_589_nm": 2.86, "refractive_index_at_589_nm_by_polarisation": {"along a": 3.8, "along b": 2.4, "along c": 2.37}, "birefringence_at_long_wavelengths": 0.9, "birefringence_at_589_nm": 1.431, "abbe_number": null, "onset_of_direct_absorption_at_1_per_μm_eV": 1.52, "onset_above_band_gap_eV": 0.19, "onset_of_direct_absorption_at_10_per_μm_eV": 1.6, "direct_absorption_at_589_nm_per_μm": 36, "efficiency_of_an_ideal_solar_cell_0.5_μm_thick_by_direct_absorption_percent": 27.9}, "ground_state": {"method": "r²SCAN", "program": "The DFT code, and the DFT code for spin–orbit coupling, in r²SCAN's locally collinear form", "energy_above_hull_meV_per_atom": 44, "magnetic_order": "antiferromagnetic"}, "notes_on_the_results": {"notes": ["Every transition is moved up by 1.04 eV, which makes the least direct gap 1.34 eV, as in HSE06. That is also its band gap, to within 0.02 eV.", "The transition across r²SCAN's least direct gap, at a point near k = (0.49, 0, 0.42), is forbidden or nearly so: its Kane energy 2|p|²/m is under 0.01 eV. No transition at that point up to 3.0 eV higher has a mean Kane energy of 1 eV.", "The polarisations' onsets lie close together: their spread, from where one reaches 1 per μm to where all do, is 0.04 eV.", "Up to 8 eV, the mean ε₂, smoothed by 0.1 eV, has peaks of 12 at 1.8 eV, 4.5 at 3.0 eV, 4.3 at 3.8 eV and 4.5 at 6.2 eV.", "Light of 589 nm lies above the direct gap, so the index there is the real part of a complex one, which we haven't tested and which can change fast with the wavelength. The mean index doesn't rise from 656 nm to 486, where it is 2.99 and 1.73, so it has no Abbe number.", "The mean indices, the absorption, its onsets and the efficiency are from n and k averaged over the three principal polarisations, whose permittivities are the eigenvalues of the complex tensor. The electronic permittivity is the mean of those eigenvalues in the static limit, and so needn't be the mean index squared. At 589 nm the three polarisations have indices of 2.37, 2.40 and 3.80, and coefficients 4πk/λ of 19, 11 and 79 per μm. Where the polarisations differ much, a real film or powder can be far from their mean, depending on its grains' size and orientation.", "Sunlight (AM1.5G) offers 35.3 mA/cm² above the band gap of 1.33 eV, of which a film 500 nm thick on a mirror, with no reflection at its front, absorbs 29.5. With only the radiative loss of a perfect absorber with that gap, a film's efficiency would be 27.9%. That is as uncertain as the absorption near the edge.", "The shift exceeds the gap that it corrects, so the strength of the absorption near the edge is uncertain. Where that absorption is strong, the index is uncertain too, even at long wavelengths. In a magnet one shift for all transitions is crude, and those within an ion's own shell, which colour many such crystals, are missing. With Tl, spin–orbit coupling could move the edge, and no value from this spectrum is corrected for that. If p, d or f levels of Tl, Ir and Te form a band edge, spin–orbit coupling mixes them, which can brighten a weak or forbidden transition, though not one that parity forbids.", "HSE06 can hold up moments and open a false gap in a compound of a 4d or 5d metal that is really a metal, as many ruthenates and molybdates are.", "The remaining notes are on the crystal's structure and ground state.", "Without a U, the gap in r²SCAN of a compound with moments on an open d shell can be several times too narrow.", "The two runs' gaps are 0.31 eV with the coupling and 0.29 eV without it. The gap with the coupling is given as it stands, so its difference from the ground state's own gap includes the change of PAW data.", "With spin–orbit coupling, Ir's spin density can point many ways within each atom, and r²SCAN has no unique form for that. The run with it takes the locally collinear form, which follows the spin's direction at each point. The gap and Ir's spin can depend strongly on that choice, and on the code. The projected form, which is the DFT code's default and takes only the spin along one axis, tends to give narrower gaps, and the multicollinear form wider ones. None is known to be the most accurate."]}, "run_times": {"this_property": ["HSE06 single point with band energies (18 atoms, 3×3×3 k-mesh, bands at 6 k-points, spin-polarised): 95 s on 16 vCPUs (Intel Xeon).", "r²SCAN single point with independent-particle optics (18 atoms, 144 k-points, 72-point k-mesh for the optics, 147 bands, k·p interpolation between the k-points, spin-polarised): 89 s on 16 vCPUs (Intel Xeon).", "r²SCAN single point with independent-particle optics (18 atoms, 144 k-points, 1 k-point for the optics, 32 empty bands, spin-polarised): 33 s on 16 vCPUs (Intel Xeon).", "Together these used 58 vCPU-minutes."]}}